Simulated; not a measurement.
{"material": "amorphous Sb₁₁S₇₃Se₁₆", "family": "infrared chalcogenide glasses", "design": {"base": "S", "second": "Se", "second_percent": 16, "third": "Sb", "third_percent": 11, "fourth": null, "fourth_percent": 0}, "nominal_atomic_percent": {"S": 73.0, "Sb": 11.0, "Se": 16.0}, "method": "A learned potential (a NEP) made 4 melts of about 100 atoms at 1400 K. The DFT code then cooled them on r²SCAN+rVV10's own forces, from 1200 to 300 K at 14 K/ps under 0.3 GPa, at Γ, with large-core PAW datasets, a cutoff of 300 eV, a smearing of 0.15 eV, steps of 7 fs and a loose convergence of the electrons. It then relaxed the atoms and the volume at 0 K, with its usual datasets. The load was chosen to bring six trial glasses near their measured densities when a learned potential cooled them. So fast a quench leaves more disorder than a real glass has, and the composition may really crystallise or unmix. The DFT code calculated the cells in r²SCAN+rVV10 at Γ, without spin. A cell counts as relaxed if no force is over 0.15 eV/Å. A learned potential proposes how the ions follow a strain or a field, and directions in which it slides are pinned. That can leave one cell's modulus a fifth too high. The moduli are Voigt's averages, an upper bound. Neighbours are counted within 0.4 Å of the sum of their covalent radii but not across four-membered rings, and their means are over the atoms. The mean bond length averages each kind of bond's median. The formation energy is from the elements' crystals, in the same build and at the same cutoff but on their own k-meshes, with no correction. The electrons' responses are plain r²SCAN's. ε∞ and the Born charges are by perturbation theory, on a shifted 2×2×2 mesh. The spectrum is the DFT code's, of independent electrons on a 2×2×2 mesh, with the empty bands raised by HSE06's shift. Tauc's line is fitted where α is 100,000 to 400,000 per cm. The index is at 1550 nm, from that spectrum alone. The index leaves out the defects' absorption, below the Tauc gap or under 0.25 eV in r²SCAN. From that cut up to the foot of the range of Tauc's fit, or to 0.2 eV above the cut if that is higher, ε₂ is capped by a curve of Tauc's form, (1 − cut/E)², which is scaled to meet the spectrum there, so that ε₂ falls to zero with no step. That shape is a choice. The index's standard error holds the cut and the cap still. A nearly gapless cell's index can be a fifth from the others'. In plain r²SCAN the mean gap of the cells is 1.54 eV at Γ, but 1.48 eV on the spectrum's mesh, so a gap at Γ can overstate a cell's band gap.", "check_against_measurements": "None of these values has been checked against measurements.", "density_g_per_cm3": {"mean": 2.891, "standard_error": 0.022, "cells": 4}, "youngs_modulus_gpa": null, "refractive_index": {"mean": 2.284, "standard_error": 0.019, "cells": 4}, "static_dielectric_constant": {"mean": 6.652, "standard_error": 0.228, "cells": 4}, "tauc_gap_ev": {"mean": 2.082, "standard_error": 0.037, "cells": 4}, "mean_coordination": {"mean": 2.115, "standard_error": 0.008, "cells": 4}, "mean_bond_length_angstrom": {"mean": 2.238, "standard_error": 0.006, "cells": 4}, "formation_energy_ev_per_atom": {"mean": 0.009, "standard_error": 0.002, "cells": 4}, "reuss_lower_bound_on_youngs_modulus_gpa": null, "neighbours": {"S": {"S": {"number": 1.326, "median_distance_angstrom": 2.057}, "Sb": {"number": 0.392, "median_distance_angstrom": 2.482}, "Se": {"number": 0.282, "median_distance_angstrom": 2.218}}, "Sb": {"S": {"number": 2.591, "median_distance_angstrom": 2.482}, "Se": {"number": 0.455, "median_distance_angstrom": 2.606}}, "Se": {"S": {"number": 1.281, "median_distance_angstrom": 2.218}, "Sb": {"number": 0.312, "median_distance_angstrom": 2.606}, "Se": {"number": 0.406, "median_distance_angstrom": 2.353}}}, "spectrum": {"note": "Near and below the gap it includes the defect states that so fast a quench leaves. There one cell's transition can dominate, and so coarse a mesh can exaggerate it.", "photon_energy_ev": [1.1, 1.6, 2.1, 2.6, 3.1, 3.6, 4.1, 4.6, 5.1], "epsilon_2": [0.0, 0.013, 0.116, 0.879, 2.833, 4.729, 5.997, 6.535, 6.602]}, "each_cells_hse06_gap_between_levels_at_gamma_ev": [2.193, 1.535, 2.376, 2.383], "hse06_shift_of_the_spectrum_ev": 0.651, "each_cells_refractive_index": [2.33, 2.299, 2.246, 2.26], "notes_on_the_results": {"why_null": "Values of youngs_modulus_gpa and reuss_lower_bound_on_youngs_modulus_gpa that aren't known to be sound are left out.", "remarks": ["HSE06's highest filled and lowest empty levels at Γ may be a defect's.", "HSE06's shift is how much further apart it puts the six levels on each side of the gap, on average, than r²SCAN does.", "Tauc's line is fitted to the cells' mean r²SCAN spectrum of independent electrons, raised by HSE06's shift, where α is 100,000 to 400,000 cm⁻¹.", "The cells that have a spectrum have a mean density of 2.891 g/cm³.", "The index depends on the place and the shape of its cut. With a linear ramp from 0.2 eV below the cut to 0.2 eV above it, in place of the cap, it would be 2.285."]}, "run_times": ["melt and quench on a learned NEP in LAMMPS, and an anneal on PET-MAD-S 1.6, of which only 4 hot melts are used here, 6 runs (97 to 102 atoms): 1,256 to 1,524 s each on 4 vCPUs (AMD EPYC).", "r²SCAN+rVV10 dynamics in the DFT code, for one of a quench's four stages, 16 runs (97 to 102 atoms): 276 to 593 s each on one H100.", "r²SCAN+rVV10 relaxation, 4 runs (97 to 102 atoms): 68 to 1,091 s each on 8 vCPUs (AMD EPYC, Intel Xeon).", "r²SCAN optical spectrum and HSE06 levels in the DFT code, 4 runs (97 to 102 atoms): 90 to 259 s each on 16 vCPUs (AMD EPYC, Intel Xeon).", "r²SCAN+rVV10 elastic constants in the DFT code, with the ions' moves proposed by the learned potential PET-MAD-S 1.6, 4 runs (97 to 102 atoms): 145 to 302 s each on 16 vCPUs (AMD EPYC, Intel Xeon).", "r²SCAN response to a field in the DFT code, 4 runs (97 to 102 atoms): 16 to 23 s each on one H100.", "r²SCAN+rVV10 force constants in the DFT code, along moves proposed by the learned potential PET-MAD-S 1.6, 4 runs (97 to 102 atoms): 137 to 201 s each on 16 vCPUs (AMD EPYC, Intel Xeon)."]}